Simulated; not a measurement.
{"formula": "Zr3Fe", "space_group": "C2/m", "property": "phonon-limited electrical resistivity", "method": {"name": "An attempt at harmonic phonons and their coupling to each spin's electrons by linear response in PBEsol, without spin–orbit coupling", "program": "dft", "known_error": "It leaves out magnons and disorder of the spins, and in our tests it gave 0.24 to 0.79 times the measured resistivities of seven magnets that are ordered at 300 K, and Fe's current a polarisation of 21%, against 77% measured in a film (arXiv:2412.20531)."}, "notes": ["It's in PBEsol since we don't run r²SCAN's linear response on magnets.", "The remaining notes are on the crystal's structure and ground state.", "r²SCAN puts the magnetic metals Cr, Fe and Co too low in energy beside many of their compounds, so one that has been made can seem unstable, most of all where that element is among its competing phases.", "r²SCAN can give a metal moments that are too large, or that the real one lacks, and can choose the wrong order."], "caution": "The crystal's structure or ground state is in some doubt; see the notes after the results.", "values": {"resistivity_300K_microohm_cm": null}, "structure": {"cell": {"a": 11.049, "b": 3.307, "c": 8.852, "beta": 91.86}, "sites": [["Zr", "4i", 0.0717, 0, 0.2599], ["Zr", "4i", 0.3594, 0, 0.4363], ["Zr", "4i", 0.3662, 0, 0.0535], ["Fe", "4i", 0.2381, 0, 0.7634]], "relaxed_in": "r²SCAN", "starting_structure": "a measured one from the Crystallography Open Database"}, "ground_state": {"method": "r²SCAN", "program": "dft", "energy_above_hull_meV_per_atom": 77, "magnetic_order": "antiferromagnetic"}, "notes_on_the_results": {"notes": ["No value is given. PBEsol loses its moments, so the response would be of another state than the ground state's. Either state may be the real one.", "The remaining notes are on the crystal's structure and ground state.", "The crystal's relaxation began in space group Cmcm with 8 atoms in the primitive cell, and didn't keep that symmetry.", "Against the structure on which the magnetic orders were first compared, the lowest one's relaxation strains the crystal by up to 1.6% and shifts atoms by up to 0.12 Å."]}, "run_times": {"this_property": ["PBEsol single point (16 atoms, 40 k-points, spin-polarised): 30 s on 4 vCPUs (Intel Xeon).", "PBEsol single point (16 atoms, 375 k-points, spin-polarised): 34 s on 16 vCPUs (AMD EPYC).", "PBEsol relaxation, 3 runs (16 atoms): from 19 s (144 k-points, 7 steps) to 28 s (375 k-points, 4 steps) on 16 vCPUs (AMD EPYC), summing to 69 s.", "Together these used 29 vCPU-minutes."]}}